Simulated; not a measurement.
{"material": "amorphous SiO₂/largely crystalline HfO₂ with an oxide layer of 50% Li and 50% P", "family": "dipole layers between amorphous silica and largely crystalline hafnia", "design": {"dopant": "Li", "codopant": "P", "share": 50}, "added_cations_1e14_per_cm2": {"Li": 3.63, "P": 3.63}, "method": "Learned potentials made this structure. NEP89 quenched the two films, and PET-MAD relaxed them, and then, with every mass set to 25 u, melted the middle of the stack at 5000 K, held it at 3200 K for 4.5 ps, cooled it to 1400 K in 9 ps and then to 100 K, and relaxed it. r²SCAN at 500 eV (PAW, Γ point, dipole correction) then relaxed it for up to 12 steps, towards 0.12 eV/Å. Atoms tagged 0 stayed where the potentials put them, and those tagged 2 moved as one body. The undoped stacks' and crystalline oxides' values were calculated beforehand in the DFT code, with the same PAW files. A threshold shift is the vacuum step of a blank, which is the same stack with a layer of HfO₂, less this stack's. In trials with P alone, no chain of bonds joined the silica to the hafnia in 3 of 16 cells. The shift of such a cell is that of two separate faces with the oxide between them, and not of a bonded gate stack.", "check_against_measurements": "This method missed its check: for six elements, differences between mean shifts were 0.32 V off, where 0.25 was allowed and predicting no change gives 0.44. That supports a large change's direction, and not its size. The other quantities are unchecked. No measured shift was compared for Li. No measured shift was compared for P.", "limits": "There is no silicon channel, gate metal or fixed charge, and the layer was put at the interface by hand. The potentials have no explicit long-range electrostatics. PET-MAD's energies favour large dipoles more than r²SCAN's do, so it probably exaggerates differences between layers. The slab's free faces can set its gap. The melt's height is fixed by an assumed volume for each oxide, which the added thickness mostly repeats.", "note": "This is one small glass. Its step scatters from glass to glass by 0.6 to 1.2 V, depending on the layer, so only the mean of many is a prediction. A state's shares are as the DFT code divides it among the atoms, and another division would give other shares.", "zero_of_the_shifts": "The blank only adds HfO₂ to HfO₂, which should shift nothing, yet its vacuum step lies 0.26 ± 0.05 V from that of the stack with no layer, for an unknown cause. So the zero of these shifts is unsure by about that much, and those from the blank were mostly more negative than the measured ones.", "threshold_shift_of_all_cells_V": {"mean": -0.717, "standard_error": 0.1, "cells": 127, "mean_from_the_stack_with_no_layer": -0.445}, "r2SCAN": {"vacuum_step_hafnia_less_silica_eV": -0.867, "slab_gap_eV": 4.137, "highest_filled_state_shares": {"O": 0.94, "Si": 0.0, "Hf": 0.06, "Li": 0.0, "P": 0.0}, "lowest_empty_state_shares": {"O": 0.39, "Si": 0.0, "Hf": 0.59, "Li": 0.0, "P": 0.02}, "threshold_shift_V": -0.472, "largest_force_left_eV_per_angstrom": 0.093, "dopants": {"Li": {"effective_coordination_number": 2.66, "oxygen_bond_angstrom": 1.911, "share_of_its_oxygens_on_Si": 0.62, "share_of_its_oxygens_on_Hf": 0.12}, "P": {"effective_coordination_number": 3.92, "oxygen_bond_angstrom": 1.533, "share_of_its_oxygens_on_Si": 0.25, "share_of_its_oxygens_on_Hf": 0.56}}, "Si_O_Si_bridges": 42, "oxygens_on_one_Si": 12, "O_O_bonds": 0}, "structure_from_the_learned_potentials": {"cell_angstrom": [10.5, 10.5, 29.0], "elements": "O Si O O O O Si O O O Si O O O Si O O Si O Si O Si O O O Si O Si Si O Si Si O O O O Si O O O O O Si O O O O O Si Si Si Si O O O O O O O O Si O O Si Si Si O O Si O Si O Hf O O O Hf Hf Hf O O O Hf Hf O O O Hf Hf O O Hf O O O O Hf O O Hf Hf Hf O O O O O O Hf O Hf O O O O O Hf O Hf Hf O Hf O Hf O O O O O O Hf O Hf O O O O O Hf Hf O O O O Li O O O O Li P O O O P O P O Li Li O P O O", "tags": "10101111011001011011101010001011110111000010000100101010010000010110110022222221112212211212111112211222112221112121212121212121221122121211121111111111111111111111", "positions_angstrom": [[7.555, 2.022, 13.588], [9.276, 6.598, 8.769], [1.443, 10.456, 10.477], [2.996, 5.014, 5.052], [9.566, 1.178, 10.038], [6.887, 7.344, 12.661], [8.787, 4.744, 10.948], [10.472, 0.923, 12.548], [1.563, 6.036, 6.783], [8.511, 6.106, 10.112], [0.35, 1.071, 11.033], [9.256, 2.443, 7.337], [2.486, 1.594, 8.777], [9.065, 8.489, 11.525], [8.118, 1.306, 7.226], [8.197, 3.415, 10.223], [4.06, 6.434, 11.716], [5.619, 5.34, 8.323], [4.05, 0.65, 10.869], [2.857, 0.38, 9.79], [8.068, 4.957, 12.396], [3.418, 9.474, 7.306], [4.259, 3.852, 12.121], [8.483, 7.932, 8.251], [5.399, 0.38, 12.963], [4.455, 5.193, 5.755], [5.246, 6.572, 5.393], [1.819, 4.564, 6.12], [4.901, 10.001, 11.643], [4.248, 5.209, 7.413], [10.337, 1.408, 16.594], [1.103, 3.853, 10.173], [2.361, 0.671, 14.513], [10.415, 4.639, 10.984], [0.328, 7.123, 8.716], [6.244, 9.237, 11.12], [7.584, 8.67, 11.988], [2.521, 4.661, 10.283], [0.644, 3.569, 8.624], [4.739, 2.2, 7.469], [10.146, 8.079, 6.342], [4.772, 8.794, 6.731], [7.108, 5.902, 13.303], [6.522, 4.073, 7.804], [7.016, 1.912, 6.192], [3.622, 9.763, 8.909], [6.17, 6.789, 7.851], [7.129, 1.24, 11.198], [5.922, 2.996, 6.713], [5.887, 7.631, 6.478], [8.061, 1.796, 10.017], [8.675, 8.676, 6.825], [3.754, 8.891, 11.975], [8.685, 10.321, 6.874], [1.269, 2.461, 10.99], [0.257, 4.085, 6.017], [2.465, 3.141, 6.641], [1.901, 7.313, 12.573], [2.119, 8.528, 7.16], [7.323, 1.287, 8.641], [10.026, 3.853, 7.47], [3.101, 0.407, 6.573], [5.366, 3.873, 5.453], [4.563, 4.006, 13.745], [0.922, 7.451, 7.222], [6.997, 0.819, 12.741], [5.727, 5.18, 13.736], [9.201, 5.213, 7.871], [3.963, 4.97, 10.968], [5.16, 5.112, 9.867], [3.167, 1.871, 7.321], [7.318, 8.254, 5.988], [9.711, 2.453, 22.418], [8.356, 9.456, 23.879], [3.105, 5.952, 23.888], [8.356, 5.952, 23.88], [9.724, 5.951, 22.411], [7.054, 4.2, 23.517], [9.723, 9.454, 22.41], [9.41, 5.805, 20.191], [4.159, 7.728, 18.132], [3.738, 4.107, 17.943], [1.809, 7.702, 23.518], [7.061, 7.703, 23.51], [1.146, 7.502, 19.306], [8.297, 0.716, 21.928], [5.906, 2.454, 23.946], [7.982, 4.31, 19.813], [10.25, 6.187, 18.289], [3.047, 4.195, 21.937], [6.461, 5.323, 19.128], [1.801, 0.704, 23.525], [5.23, 2.763, 14.546], [9.853, 0.978, 18.149], [6.079, 6.627, 16.477], [9.953, 8.065, 17.56], [3.484, 0.719, 19.792], [0.653, 2.453, 23.948], [5.576, 4.2, 22.133], [7.188, 2.544, 15.42], [3.027, 3.952, 19.876], [4.471, 5.953, 22.416], [0.328, 4.2, 22.135], [5.916, 5.958, 23.938], [5.546, 9.43, 16.502], [3.599, 6.063, 16.356], [3.06, 7.705, 21.934], [5.575, 0.707, 22.134], [4.459, 2.454, 22.425], [1.273, 4.654, 19.172], [0.242, 9.358, 18.663], [9.107, 1.842, 15.709], [5.917, 9.451, 23.94], [3.87, 5.93, 20.027], [5.586, 7.704, 22.122], [7.89, 6.183, 14.74], [7.054, 0.705, 23.517], [9.61, 2.392, 20.347], [4.471, 9.454, 22.418], [4.217, 7.928, 15.986], [3.097, 2.456, 23.906], [3.02, 7.953, 19.783], [8.298, 4.194, 21.929], [2.397, 4.483, 16.34], [0.664, 5.956, 23.942], [0.84, 5.509, 16.682], [3.105, 9.456, 23.89], [0.93, 2.612, 16.837], [0.327, 0.707, 22.134], [3.046, 0.716, 21.939], [0.276, 2.963, 18.838], [4.311, 9.452, 20.373], [1.803, 4.2, 23.524], [8.348, 2.454, 23.897], [9.252, 4.099, 18.255], [0.338, 7.703, 22.125], [2.161, 9.825, 19.089], [8.311, 7.705, 21.924], [8.235, 0.854, 19.794], [4.879, 5.813, 18.148], [0.671, 9.264, 14.138], [0.663, 9.45, 23.941], [7.173, 2.448, 19.609], [8.432, 6.25, 17.183], [1.412, 1.807, 13.278], [7.072, 4.367, 16.224], [6.433, 1.195, 16.579], [4.371, 2.494, 20.344], [4.598, 0.61, 18.105], [9.629, 10.093, 13.413], [5.88, 0.07, 17.479], [7.735, 9.917, 13.126], [2.58, 9.051, 15.839], [3.097, 4.19, 14.461], [1.591, 9.97, 15.068], [0.663, 0.017, 16.288], [3.358, 7.51, 12.61], [4.059, 7.542, 13.987], [0.335, 8.23, 12.164], [4.237, 1.125, 14.361], [6.95, 10.252, 18.535], [7.412, 5.879, 16.193], [1.998, 2.148, 19.559], [9.568, 9.709, 20.202]]}, "structure_after_r2SCAN": {"cell_angstrom": [10.5, 10.5, 29.0], "elements": "O Si O O O O Si O O O Si O O O Si O O Si O Si O Si O O O Si O Si Si O Si Si O O O O Si O O O O O Si O O O O O Si Si Si Si O O O O O O O O Si O O Si Si Si O O Si O Si O Hf O O O Hf Hf Hf O O O Hf Hf O O O Hf Hf O O Hf O O O O Hf O O Hf Hf Hf O O O O O O Hf O Hf O O O O O Hf O Hf Hf O Hf O Hf O O O O O O Hf O Hf O O O O O Hf Hf O O O O Li O O O O Li P O O O P O P O Li Li O P O O", "tags": "10101111011001011011101010001011110111000010000100101010010000010110110022222221112212211212111112211222112221112121212121212121221122121211121111111111111111111111", "positions_angstrom": [[7.567, 2.027, 13.605], [9.276, 6.598, 8.769], [1.445, 10.469, 10.477], [2.996, 5.014, 5.052], [9.575, 1.19, 10.014], [6.9, 7.354, 12.617], [8.795, 4.748, 10.947], [10.446, 0.959, 12.533], [1.563, 6.036, 6.783], [8.511, 6.111, 10.109], [0.35, 1.082, 11.023], [9.256, 2.443, 7.337], [2.486, 1.594, 8.777], [9.096, 8.522, 11.56], [8.118, 1.306, 7.226], [8.196, 3.423, 10.219], [4.077, 6.458, 11.71], [5.619, 5.34, 8.323], [4.059, 0.664, 10.86], [2.861, 0.384, 9.794], [8.101, 4.968, 12.404], [3.418, 9.474, 7.306], [4.281, 3.877, 12.128], [8.483, 7.932, 8.251], [5.402, 0.401, 12.961], [4.455, 5.193, 5.755], [5.246, 6.572, 5.393], [1.819, 4.564, 6.12], [4.91, 10.019, 11.641], [4.248, 5.209, 7.413], [10.389, 1.503, 16.58], [1.112, 3.862, 10.172], [2.352, 0.739, 14.445], [10.422, 4.65, 10.972], [0.328, 7.123, 8.716], [6.258, 9.264, 11.114], [7.596, 8.695, 11.985], [2.528, 4.675, 10.289], [0.644, 3.569, 8.624], [4.739, 2.2, 7.469], [10.146, 8.079, 6.342], [4.772, 8.794, 6.731], [7.136, 5.934, 13.292], [6.522, 4.073, 7.804], [7.016, 1.912, 6.192], [3.622, 9.763, 8.909], [6.17, 6.789, 7.851], [7.154, 1.25, 11.207], [5.922, 2.996, 6.713], [5.887, 7.631, 6.478], [8.068, 1.803, 10.016], [8.675, 8.676, 6.825], [3.757, 8.908, 11.953], [8.685, 10.321, 6.874], [1.271, 2.472, 10.988], [0.257, 4.085, 6.017], [2.465, 3.141, 6.641], [1.954, 7.305, 12.668], [2.119, 8.528, 7.16], [7.323, 1.287, 8.641], [10.026, 3.853, 7.47], [3.101, 0.407, 6.573], [5.366, 3.873, 5.453], [4.59, 4.048, 13.749], [0.922, 7.451, 7.222], [7.003, 0.831, 12.752], [5.762, 5.209, 13.73], [9.201, 5.213, 7.871], [3.972, 4.988, 10.977], [5.16, 5.118, 9.862], [3.167, 1.871, 7.321], [7.318, 8.254, 5.988], [9.749, 2.572, 22.419], [8.394, 9.576, 23.88], [3.144, 6.072, 23.89], [8.394, 6.071, 23.881], [9.762, 6.071, 22.413], [7.093, 4.319, 23.519], [9.762, 9.573, 22.411], [9.446, 5.916, 20.179], [4.189, 7.834, 18.115], [3.772, 4.221, 17.947], [1.847, 7.822, 23.52], [7.099, 7.822, 23.511], [1.195, 7.614, 19.306], [8.336, 0.836, 21.93], [5.944, 2.574, 23.948], [8.036, 4.404, 19.81], [10.297, 6.294, 18.28], [3.086, 4.314, 21.939], [6.517, 5.401, 19.092], [1.84, 0.824, 23.527], [5.251, 2.805, 14.553], [9.903, 1.076, 18.131], [6.122, 6.719, 16.465], [9.997, 8.177, 17.556], [3.52, 0.836, 19.787], [0.692, 2.572, 23.949], [5.615, 4.32, 22.135], [7.225, 2.622, 15.418], [3.059, 4.066, 19.884], [4.51, 6.072, 22.417], [0.366, 4.32, 22.136], [5.954, 6.077, 23.939], [5.596, 9.527, 16.508], [3.64, 6.17, 16.353], [3.098, 7.824, 21.935], [5.614, 0.826, 22.135], [4.498, 2.573, 22.426], [1.312, 4.751, 19.162], [0.289, 9.455, 18.666], [9.155, 1.977, 15.714], [5.955, 9.571, 23.941], [3.93, 6.046, 20.031], [5.625, 7.824, 22.123], [7.917, 6.259, 14.716], [7.093, 0.825, 23.518], [9.66, 2.501, 20.338], [4.509, 9.574, 22.419], [4.269, 8.024, 15.983], [3.136, 2.575, 23.908], [3.072, 8.074, 19.776], [8.337, 4.313, 21.931], [2.44, 4.594, 16.346], [0.703, 6.076, 23.944], [0.892, 5.622, 16.674], [3.143, 9.575, 23.891], [0.994, 2.698, 16.829], [0.366, 0.826, 22.136], [3.085, 0.836, 21.94], [0.322, 3.058, 18.822], [4.345, 9.571, 20.377], [1.841, 4.319, 23.526], [8.386, 2.574, 23.899], [9.303, 4.21, 18.254], [0.377, 7.823, 22.126], [2.213, 9.937, 19.068], [8.349, 7.824, 21.926], [8.285, 0.956, 19.804], [4.921, 5.913, 18.153], [0.683, 9.297, 14.136], [0.702, 9.569, 23.942], [7.22, 2.541, 19.614], [8.489, 6.341, 17.146], [1.368, 1.885, 13.262], [7.106, 4.455, 16.206], [6.501, 1.284, 16.589], [4.404, 2.611, 20.342], [4.651, 0.714, 18.104], [9.634, 10.095, 13.391], [5.935, 0.162, 17.487], [7.722, 9.923, 13.142], [2.63, 9.148, 15.791], [3.14, 4.277, 14.468], [1.607, 10.039, 15.034], [0.697, 0.105, 16.252], [3.407, 7.534, 12.633], [4.161, 7.605, 13.976], [0.345, 8.169, 12.286], [4.236, 1.177, 14.355], [6.999, 10.34, 18.543], [7.45, 5.967, 16.177], [2.032, 2.261, 19.578], [9.624, 9.824, 20.206]]}, "run_times": ["melt and quench of 2 cells with the learned potential PET-MAD, 64 runs (164 atoms): 2,331 to 5,961 s each on 4 vCPUs (AMD EPYC, Intel Xeon).", "r²SCAN relaxation, 128 runs (164 atoms): 110 to 1,378 s each on 16 vCPUs (AMD EPYC, Intel Xeon).", "HSE06 single point, 4 runs (164 atoms): 411 to 694 s each on 16 vCPUs (AMD EPYC, Intel Xeon)."]}